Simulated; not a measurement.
{"formula": "MnZrTe3", "space_group": "P2_1/m", "property": "magnetic ground state among collinear orders", "method": {"name": "r²SCAN+rVV10", "program": "dft", "known_error": "On insulators without a U in our tests, it told rightly whether a magnet has a net moment or is an antiferromagnet in 124 of 135, missed measured ordered moments by 0.4 μB on average, and gave an order to 9 of 22 that really have none. Its competing phases and elements may have used any of our builds. Put on one zero, their energies agreed within 0.13 meV per atom in nine of ten, but about one magnetic run in fifty ended in another state."}, "notes": ["The moments are spins alone, and a site's is that within a sphere whose radius is about 0.4 of its atom's shortest bond.", "The values with spin–orbit coupling rest on a further run, with no atom moved and the spins started along c. All the others leave it out.", "The ground state's band edges weren't searched for again with spin–orbit coupling, so its gap with that may be too wide. The ground state's two gaps alone don't show whether spin–orbit coupling has inverted the bands."], "caution": "Some of these results are doubtful; see the notes after them.", "values": {"magnetic_order": "antiferromagnetic", "kind_of_order_is_decided_in_this_method": true, "net_moment_μB_per_formula_unit": 0.0, "site_moments_μB": {"Mn": [4.34, -4.34]}, "with_spin_orbit": {"sizes_of_spin_moments_μB": {"Mn": 4.34}}, "without_it_on_the_same_k_points": {"sizes_of_spin_moments_μB": {"Mn": 4.34}}, "list_of_orders": [{"order": "the ground state's order (spins opposed in all of the Mn–Mn pairs at 3.97 Å, none at 4.01 Å, none at 6.36 Å and none at 7.11 Å)", "energy_meV_per_magnetic_atom": -18.9}, {"order": "spins opposed in all of the Mn–Mn pairs at 3.97 Å, none at 4.01 Å, all at 6.36 Å and none at 7.11 Å", "energy_meV_per_magnetic_atom": -14.8}, {"order": "spins opposed in all of the Mn–Mn pairs at 3.97 Å, none at 4.01 Å, all at 6.36 Å and all at 7.11 Å", "energy_meV_per_magnetic_atom": -12.4}, {"order": "spins opposed in half of the Mn–Mn pairs at 3.97 Å, all at 4.01 Å, half at 6.36 Å and half at 7.11 Å", "energy_meV_per_magnetic_atom": -8.5}, {"order": "parallel spins", "energy_meV_per_magnetic_atom": 0}]}, "structure": {"cell": {"a": 8.147, "b": 4.012, "c": 8.221, "beta": 96.16}, "sites": [["Mn", "2e", 0.1325, 0.25, 0.1629], ["Zr", "2e", 0.6196, 0.25, 0.2661], ["Te", "2e", 0.1133, 0.25, 0.8137], ["Te", "2e", 0.3201, 0.25, 0.4683], ["Te", "2e", 0.6234, 0.25, 0.8926]], "relaxed_in": "r²SCAN+rVV10", "starting_structure": "a calculated one from the Alexandria database"}, "ground_state": {"method": "r²SCAN+rVV10", "program": "dft", "energy_above_hull_meV_per_atom": 86}, "notes_on_the_results": {"notes": ["By their coarse meshes of k-points, the list's energies can be several meV off.", "Spins are opposed in all of the Mn–Mn pairs at 3.82 Å and in none at 4.01 Å. The spins form (101) layers 2.2 to 3.2 Å apart, two up and two down.", "This is the lowest state found from nine collinear starts. The list's distances and energies, per Mn, are from rougher runs with fewer k-points, on the structure relaxed from parallel spins. With the two compared states relaxed and with the full k-points, this state lies 22 meV per Mn below parallel spins. The list leaves out further states, from −6.7 up.", "Calculated moments can open a gap as narrow as this crystal's in one that is really a metal, as r²SCAN's do in TaSe₂, though a real gap may also be wider."]}}